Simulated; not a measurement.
{"formula": "Sc2O3", "space_group": "Ia-3", "property": "an insulator's quasiparticle gap, as photoemission measures it", "method": {"name": "G₀W₀, starting from the crystal as relaxed in r²SCAN", "program": "dft", "settings": {"start": "HSE06"}, "as_run": ["G₀W₀ from HSE06, by the DFT code, on the structure that r²SCAN relaxed in the DFT code, with the screening's full dependence on frequency and without spin–orbit coupling or phonons."], "by_quantity": ["band gap, least direct gap: G₀W₀ from HSE06"], "in_general": "One step of many-body perturbation theory corrects a starting functional's band edges for screened exchange and correlation. Excitons, phonons and spin–orbit coupling, which usually lower absorption edges, are left out. Started from r²SCAN it averaged 0.1 eV above 24 simple solids' measured gaps, and started from HSE06 0.3, scattering by 0.2. From r²SCAN, shallow filled d levels left gaps too narrow, by 1.4 eV in CuCl and 0.5 in ZnO, probably partly because our basis is incomplete. The DFT code calculates the quasiparticle levels. Our own scripts extrapolate them in plane waves and k-points, interpolate the corrections onto the crystal's denser bands, and for heavy atoms may estimate spin–orbit coupling from its effect in r²SCAN."}, "notes": ["G₀W₀ from HSE06, by the DFT code, on the structure that r²SCAN relaxed in the DFT code, with the screening's full dependence on frequency and without spin–orbit coupling or phonons."], "structure": {"cell": {"a": 9.836}, "sites": [["Sc", "8a", 0, 0, 0], ["Sc", "24d", 0.2859, 0, 0.25], ["O", "48e", 0.0955, 0.1415, 0.6311]], "relaxed_in": "r²SCAN", "starting_structure": "a measured one from the Crystallography Open Database"}, "values": {"band_gap_by_G₀W₀_from_HSE06_in_eV": 7.01, "least_direct_gap_by_G₀W₀_from_HSE06_in_eV": 7.01, "excess_of_the_least_direct_gap_over_the_band_gap_by_G₀W₀_from_HSE06_in_eV": 0}, "notes_on_the_results": {"notes": ["Band gap by G₀W₀: 7.01 eV, direct, at Γ. Other k-points, in another valley or along a flat band, lie so near an edge in energy that whether the gap is direct is too close to tell. Taken at face value, the valence band is 0.01 eV lower at a point near k = (0.4, 0, 0) than at Γ. Here k is in the reciprocal axes of the conventional cell.", "In HSE06, G₀W₀'s two edge states lie 5.69 eV apart. With bare exact exchange in place of HSE06's exchange and correlation they would lie 15.9 eV apart, so screening takes back 8.9 eV. The quasiparticles' weights Z are 0.79 at the top and 0.83 at the bottom.", "Convergence: 16 k-points, with the screening and the empty bands cut off at 100 eV, give an unconverged 6.70 eV. Extrapolating the mesh, from 8 and 16 points, changes that by −0.01 eV. Extrapolating the basis, by runs with harder PAW files and cutoffs of up to 260 eV on a coarser mesh, from r²SCAN, and by a remainder that is fitted to higher cutoffs in small cells, changes it by +0.31 eV. The numerical error is about ±0.08 eV, mostly from the basis."], "on_the_method": {"caveats": ["The numerical error is about ±0.08 eV, mostly from the basis."], "uncertainty_of_the_calculation": {"band gap": "0.08 eV"}}}, "run_times": {"this_calculation": ["G₀W₀@HSE06 quasiparticle energies with their ground state, 2 runs (40 atoms, 1,240 bands, 100 eV screening cutoff): 13 min (2×2×2 k-mesh) and 59 min (16 k-points) on 16 vCPUs (AMD EPYC).", "G₀W₀@r²SCAN quasiparticle energies with their ground state, 2 runs (40 atoms, 1 k-point): 1.7 min (1,240 bands, 100 eV screening cutoff) and 3.6 min (1,322 bands, 105 eV screening cutoff) on 4 vCPUs (AMD EPYC).", "G₀W₀@r²SCAN quasiparticle energies with their ground state (40 atoms, 1 k-point, 2,450 bands, 165 eV screening cutoff): 3.5 min on 16 vCPUs (AMD EPYC).", "G₀W₀@r²SCAN quasiparticle energies with their ground state (40 atoms, 1 k-point, 4,689 bands, 260 eV screening cutoff): 7.9 min on 60 vCPUs (AMD EPYC).", "r²SCAN single point with band energies (40 atoms, 3×3×3 k-mesh, bands at 1 k-point): 9 s on 4 vCPUs (AMD EPYC).", "Together these used 28 vCPU-hours."]}}